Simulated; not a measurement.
{"formula": "MgTiPd", "space_group": "P4/nmm", "property": "relaxed structure and formation energy", "method": {"name": "r²SCAN", "program": "dft", "known_error": "On alloys and other crystals with few anions or none in our tests, it missed measured formation enthalpies by 0.05 eV per atom and volumes by 1.5% on average. Its competing phases and elements may have used any of our builds. Put on one zero, their energies agreed within 0.13 meV per atom in nine of ten, but about one magnetic run in fifty ended in another state."}, "notes": ["DFT took every step of the relaxation. No distortion of lower symmetry was looked for, except any that an order of spins or orbitals brings, so the crystal may be unstable against one.", "The hull is built from a list of measured and predicted phases of these elements, in the same method. Most of those were relaxed by a learned potential and then loosely by DFT, which in a few left the potential's cell as it was.", "In our tests the cohesive energies of 22 transition metals missed by 0.4 eV per atom on average, and a compound carries its elements' errors in proportion.", "The states at the Fermi level are averaged over about 0.1 eV.", "The formation energy is relative to hcp Mg, ω-Ti (lower in r²SCAN than its usual form) and fcc Pd (ferromagnetic in r²SCAN, unlike the real metal; the moments lower that metal by about 10 meV per Pd atom).", "Our list of phases has no other structure of this formula, so none was compared."], "caution": "Some of these results are doubtful; see the notes after them.", "values": {"formation_energy_eV_per_atom": -0.495, "energy_above_hull_meV_per_atom": 0, "cohesive_energy_eV_per_atom": 3.99, "band_gap_eV": 0.0, "states_at_fermi_level_per_eV_per_atom": 0.55, "unenhanced_sommerfeld_coefficient_mJ_per_K2_per_mol_of_atoms": 1.3, "density_g_per_cm3": 5.8, "volume_Å3_per_atom": 17.06, "magnetic_order": "none", "dimensions_of_bonding": 3, "is_polar": false, "nearest_neighbours_Å": {"Ti–Pd": 2.7, "Mg–Pd": 2.77}, "neighbours": {"Mg": "4 Pd at 2.77 Å and 8 Mg (4 at 3.05 and 4 at 3.28 Å)", "Ti": "4 Pd at 2.70 Å and 8 Ti (4 at 2.80 and 4 at 3.05 Å)", "Pd": "4 Ti at 2.70 Å, 4 Mg at 2.77 Å and 4 Pd at 3.05 Å"}, "shortest_distances_of_other_pairs_Å": {"Mg–Ti": 3.36}, "lowest_mixture_of_other_formulas": [{"formula": "Mg2Pd", "space_group": "Fd-3m", "share_of_atoms": 0.5, "formation_energy_eV_per_atom": -0.528, "structure_is_from": "the Materials Project"}, {"formula": "Ti2Pd", "space_group": "I4/mmm", "share_of_atoms": 0.5, "formation_energy_eV_per_atom": -0.453, "structure_is_from": "the Materials Project"}], "energy_above_that_mixture_meV_per_atom": -4}, "structure": {"origin_choice": 2, "cell": {"a": 3.052, "c": 10.984}, "sites": [["Mg", "2c", 0.25, 0.25, 0.1125], ["Ti", "2c", 0.25, 0.25, 0.4188], ["Pd", "2c", 0.25, 0.25, 0.7288]], "relaxed_in": "r²SCAN", "before_relaxation": {"source": "a calculated one from the Alexandria database", "space_group": "P2_1/m", "cell": {"a": 3.085, "b": 3.038, "c": 11.502, "beta": 97.36}, "sites": [["Mg", "2e", 0.0713, 0.25, 0.1233], ["Ti", "2e", 0.2114, 0.25, 0.4219], ["Pd", "2e", 0.3578, 0.25, 0.7219]]}}, "notes_on_the_results": {"notes": ["The crystal's relaxation began in space group P2_1/m with 6 atoms in the primitive cell, and ended within 0.03 Å of the higher symmetry of space group P4/nmm.", "Started from a learned potential's guess instead, DFT relaxes the crystal into another form, which isn't clearly lower.", "No lower state came from starting with parallel or opposed spins."]}, "run_times": {"relaxation_and_ground_state": ["The learned potential PET-MAD, first guess at the structure, which DFT may not use (6 atoms): 23 s on 4 vCPUs (AMD EPYC).", "r²SCAN single point, 16 runs: from 7 s (6 atoms, 324 k-points, light settings) to 41 s (12 atoms, 162 k-points, spin-polarised, light settings) on 4 vCPUs (AMD EPYC), summing to 4.3 min.", "r²SCAN single point, 5 runs (12 atoms, spin-polarised, light settings): from 10 s (162 k-points) to 19 s (180 k-points) on 16 vCPUs (AMD EPYC), summing to 70 s.", "r²SCAN relaxation, 5 runs (6 atoms): from 10 s (360 k-points, 6 steps) to 20 s (832 k-points, 6 steps) on 16 vCPUs (AMD EPYC), summing to 69 s.", "r²SCAN relaxation, 2 runs (6 atoms, 140 k-points): 13 s (7 steps) and 14 s (4 steps) on 4 vCPUs (AMD EPYC).", "r²SCAN single point with band energies (6 atoms, 486 k-points, bands at 207 k-points): 17 s on 4 vCPUs (AMD EPYC).", "Together these used 59 vCPU-minutes."]}}